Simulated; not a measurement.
{"formula": "PbRe2O6", "space_group": "R-3m", "property": "magnetic moments under pressure", "method": {"name": "r²SCAN, from cells of slightly less and more volume with the shape and atoms relaxed, at 0 K", "program": "dft", "known_error": "In our tests of r²SCAN on three strongly magnetic metals, the net moment's fall with pressure was within 12% of the measured one in two of them, but three times too small in YFe₂, and in 29 crystals whose d ln m/d ln V was 1 or more, another meta-GGA found no magnetic order in half, and typically differed by a factor of two in the rest."}, "notes": ["The values leave out spin–orbit coupling.", "The remaining notes are on the crystal's structure and ground state.", "Without a U, r²SCAN can turn an insulating oxide or halide with moments into a metal.", "The magnetic orders were compared without spin–orbit coupling, which is strong on Re, and can change which is lowest.", "r²SCAN can give a metal moments that are too large, or that the real one lacks, and can choose the wrong order."], "caution": "The crystal's structure or ground state is in some doubt; see the notes after the results.", "values": {"log_moment_slope_with_log_volume": -1.61, "hydrostatic_bulk_modulus_GPa": 121}, "structure": {"cell": {"a": 10.458, "c": 11.148}, "sites": [["Pb", "3a", 0, 0, 0], ["Pb", "6c", 0, 0, 0.3245], ["Re", "18g", 0.3488, 0, 0.5], ["O", "18f", 0.2958, 0, 0], ["O", "18h", 0.0958, 0.9042, 0.8131], ["O", "18h", 0.1529, 0.8471, 0.4779]], "relaxed_in": "r²SCAN", "starting_structure": "a calculated one from the Materials Project"}, "ground_state": {"method": "r²SCAN", "program": "dft", "energy_above_hull_meV_per_atom": 12, "magnetic_order": "antiferromagnetic", "kind_of_order_is_decided_in_this_method": false}, "notes_on_the_results": {"notes": ["With 2% less and more volume (steps of 0.02 in ln V), and the shape and atoms relaxed, in the same magnetic order, the pressure changes by +2.44 and −2.42 GPa, which is a bulk modulus of 121 GPa. Each 1% of volume changes a by 0.35% and c by 0.30%.", "The integral of the spin density's size, which is 0.20 μB per atom, changes by +3.64% when squeezed and by −2.78% when stretched, so d ln m/d ln V is −1.61.", "The remaining notes are on the crystal's structure and ground state.", "The magnetic order is undecided, since the lowest states are too close to rank with confidence.", "Spin–orbit coupling takes the ground state's density of states at the Fermi level from 0.26 to 0.32 per eV per atom."]}, "run_times": {"this_property": ["r²SCAN relaxation in a fixed cell, 5 runs (27 atoms, 275 k-points, spin-polarised): from 69 s (2 steps) to 3.5 min (6 steps) on 16 vCPUs (AMD EPYC), summing to 10 min."]}}